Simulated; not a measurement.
{"formula": "CsNaZnCl4", "space_group": "P2_1/m", "property": "spin–orbit splittings at the band edges", "method": {"name": "r²SCAN with spin–orbit coupling", "program": "dft", "known_error": "In our tests on 11 semiconductors with no atom heavier than tellurium, r²SCAN's split-off energies were typically 5% under the measured ones (in Carrier and Wei, arXiv:cond-mat/0403409), while its gaps are usually too narrow, and its spin splittings have had only one test against measurement (Sakano et al., arXiv:1205.3005)."}, "notes": ["The bands, and so the gap, were made self-consistent with spin–orbit coupling, with no atom moved.", "The crystal has an inversion, which with time reversal keeps every level twofold, so no band's spins are split.", "The remaining notes are on the crystal's structure and ground state.", "The gap of a halide in r²SCAN+rVV10 is typically 25 to 35% too narrow, by our tests."], "values": {"r²SCAN_gap_without_the_coupling_eV": 5.24, "r²SCAN_gap_with_the_coupling_eV": 5.23, "valence_top_at": "Γ", "conduction_bottom_at": "Γ", "valence_spin_splitting_meV": 0, "valence_spin_splitting_coefficient_α_eV_Å": 0, "conduction_spin_splitting_meV": 0, "conduction_spin_splitting_coefficient_α_eV_Å": 0}, "structure": {"cell": {"a": 6.437, "b": 7.005, "c": 9.237, "beta": 109.88}, "sites": [["Cs", "2e", 0.2406, 0.25, 0.4355], ["Na", "2e", 0.2929, 0.25, 0.9576], ["Zn", "2e", 0.7089, 0.25, 0.8256], ["Cl", "2e", 0.8782, 0.25, 0.6478], ["Cl", "2e", 0.9505, 0.25, 0.0646], ["Cl", "4f", 0.4738, -0.0022, 0.7883]], "relaxed_in": "r²SCAN+rVV10", "starting_structure": "a calculated one from the Alexandria database"}, "ground_state": {"method": "r²SCAN+rVV10", "program": "dft", "energy_above_hull_meV_per_atom": 21, "magnetic_order": "none"}, "notes_on_the_results": {"notes": ["Without the coupling, neither edge is a threefold level that lies clear of the other bands, so no split-off energy is given."]}, "run_times": {"this_property": ["r²SCAN single point, 2 runs (14 atoms): 11 s (24 k-points) and 27 s (96 k-points) on 4 vCPUs (Intel Xeon).", "r²SCAN single point with band energies (14 atoms, 24 k-points, bands at 84 k-points): 10 s on 16 vCPUs (Intel Xeon).", "r²SCAN single point with band energies (14 atoms, 24 k-points, bands at 22 k-points): 17 s on 4 vCPUs (Intel Xeon).", "r²SCAN+SOC single point with band energies (14 atoms, 24 k-points, with a search for the band edges over many further k-points): 22 s on 16 vCPUs (Intel Xeon).", "Together these used 12 vCPU-minutes."]}}